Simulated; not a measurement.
{"formula": "Mg7Ag2In", "space_group": "P3m1", "property": "relaxed structure and formation energy", "method": {"name": "r²SCAN", "program": "dft", "known_error": "On alloys and other crystals with few anions or none in our tests, it missed measured formation enthalpies by 0.05 eV per atom and volumes by 1.5% on average. Its competing phases and elements may have used any of our builds. Put on one zero, their energies agreed within 0.13 meV per atom in nine of ten, but about one magnetic run in fifty ended in another state."}, "notes": ["A learned potential took the relaxation's first steps, and DFT finished it. No distortion of lower symmetry was looked for, except any that an order of spins or orbitals brings, so the crystal may be unstable against one.", "The hull is built from a list of measured and predicted phases of these elements, in the same method. Most of those were relaxed by a learned potential and then loosely by DFT, which in a few left the potential's cell as it was.", "In our tests the cohesive energies of 22 transition metals missed by 0.4 eV per atom on average, and a compound carries its elements' errors in proportion.", "The states at the Fermi level are averaged over about 0.1 eV.", "A label such as Mg1 counts that element's sites, in the structure's order.", "The formation energy is relative to hcp Mg, fcc Ag and tetragonal In.", "Our list of phases has no other structure of this formula, so none was compared."], "structure": {"cell": {"a": 4.736, "c": 11.53}, "sites": [["Mg", "1a", 0, 0, 0], ["Mg", "1a", 0, 0, 0.2558], ["Mg", "1a", 0, 0, 0.5318], ["Mg", "1b", "1/3", "2/3", 0.3567], ["Mg", "1b", "1/3", "2/3", 0.8515], ["Mg", "1c", "2/3", "1/3", 0.1398], ["Mg", "1c", "2/3", "1/3", 0.6951], ["Ag", "1a", 0, 0, 0.7665], ["Ag", "1b", "1/3", "2/3", 0.1061], ["In", "1c", "2/3", "1/3", 0.426]], "relaxed_in": "r²SCAN", "before_relaxation": {"source": "a calculated one from the Alexandria database", "space_group": "P3m1", "cell": {"a": 4.8, "c": 11.451}, "sites": [["Mg", "1a", 0, 0, 0], ["Mg", "1a", 0, 0, 0.2567], ["Mg", "1a", 0, 0, 0.5326], ["Mg", "1b", "1/3", "2/3", 0.3607], ["Mg", "1b", "1/3", "2/3", 0.8512], ["Mg", "1c", "2/3", "1/3", 0.1338], ["Mg", "1c", "2/3", "1/3", 0.6977], ["Ag", "1a", 0, 0, 0.7664], ["Ag", "1b", "1/3", "2/3", 0.108], ["In", "1c", "2/3", "1/3", 0.4275]]}}, "values": {"formation_energy_eV_per_atom": -0.062, "energy_above_hull_meV_per_atom": 79, "cohesive_energy_eV_per_atom": 2.07, "band_gap_eV": 0.0, "states_at_fermi_level_per_eV_per_atom": 0.35, "unenhanced_sommerfeld_coefficient_mJ_per_K2_per_mol_of_atoms": 0.84, "density_g_per_cm3": 3.71, "volume_Å3_per_atom": 22.39, "magnetic_order": "none", "dimensions_of_bonding": 3, "is_polar": true, "nearest_neighbours_Å": {"Mg–Ag": 2.69, "Mg–In": 2.85, "Mg–Mg": 2.95}, "neighbours": {"Mg1": "4 Ag (1 at 2.69 and 3 at 3.00 Å) and 7 Mg (1 at 2.95, 3 at 3.17 and 3 at 3.23 Å)", "Mg2": "8 Mg at 2.95 to 3.18 Å, 3 Ag at 3.23 Å and 3 In at 3.37 Å", "Mg3": "1 Ag at 2.71 Å, 3 In at 2.99 Å and 7 Mg (1 at 3.18, 3 at 3.32 and 3 at 3.40 Å)", "Mg4": "3 In at 2.85 Å, 1 Ag at 2.89 Å and 6 Mg (3 at 2.97 and 3 at 3.40 Å)", "Mg5": "4 Ag (3 at 2.90 and 1 at 2.94 Å) and 6 Mg (3 at 3.23 and 3 at 3.28 Å)", "Mg6": "3 Ag at 2.76 Å, 6 Mg (3 at 3.04 and 3 at 3.17 Å) and 1 In at 3.30 Å", "Mg7": "3 Ag at 2.86 Å, 1 In at 3.10 Å and 6 Mg (3 at 3.28 and 3 at 3.32 Å)", "Ag1": "8 Mg at 2.69 to 2.90 Å [cube]", "Ag2": "11 Mg at 2.76 to 3.23 Å", "In": "11 Mg at 2.85 to 3.37 Å"}, "lowest_mixture_of_other_formulas": [{"formula": "Mg6AgIn2", "space_group": "P-62m", "share_of_atoms": 0.45, "formation_energy_eV_per_atom": -0.145, "structure_is_from": "Alexandria"}, {"formula": "Mg2Ag", "space_group": "Fd-3m", "share_of_atoms": 0.275, "formation_energy_eV_per_atom": -0.16, "structure_is_from": "Alexandria"}, {"formula": "Mg26Ag7", "space_group": "Fm-3", "share_of_atoms": 0.275, "formation_energy_eV_per_atom": -0.117, "structure_is_from": "the Materials Project"}], "energy_above_that_mixture_meV_per_atom": 79}, "notes_on_the_results": {"notes": ["No lower state came from starting with parallel or opposed spins."]}, "run_times": {"relaxation_and_ground_state": ["The learned potential PET-MAD, first guess at the structure, which DFT may not use (10 atoms): 13 s on 4 vCPUs (AMD EPYC).", "r²SCAN single point, 12 runs (10 atoms): from 7 s (144 k-points, light settings) to 42 s (144 k-points, spin-polarised, light settings) on 4 vCPUs, summing to 4.0 min.", "r²SCAN relaxation (10 atoms, 243 k-points, 4 steps): 8 s on 16 vCPUs (AMD EPYC).", "r²SCAN single point with band energies (10 atoms, 243 k-points, bands at 139 k-points): 11 s on 16 vCPUs (AMD EPYC).", "Together these used 22 vCPU-minutes."]}}